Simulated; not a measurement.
{"formula": "RbGd2CuS4", "space_group": "Cmcm", "property": "dielectric response", "method": {"name": "r²SCAN finite displacements for the vibrations and the Born charges, by forces and Berry phases, and PBEsol perturbation theory for the electronic permittivity, at 0 K, in its magnetic order", "program": "dft", "known_error": "In our tests on magnetic insulators, nearly all with a U, PBEsol's electronic permittivity on its own structures was typically 17% above the measured one (17 crystals, whose mean errors ran from 5 to 40%), and in CrN, where it stood in as it does here, both permittivities were about 35% above those of one measured film."}, "notes": ["The indices and the reflectance, at normal incidence, hold well below the gap and above the vibrations, and the polarisability is by Clausius and Mossotti's relation. A single permittivity is a mean over directions, and the single index and the reflectance follow from the mean electronic permittivity. The principal indices are listed lowest first, and the birefringence is their spread.", "Tensors have x along a and y in the plane of a and b, and a Born tensor is that of the atom at its site's listed position, with a row for each direction of the field. An element's sites are numbered in the structure's order.", "The listed frequencies are harmonic, at Γ and transverse, with each degenerate set given once. Stability away from Γ wasn't calculated.", "The remaining notes are on the crystal's structure and ground state.", "The gap in r²SCAN is typically 20 to 30% too narrow, by our tests.", "r²SCAN can choose the wrong magnetic order, or give one to a crystal that really has none."], "caution": "Some of these results are doubtful; see the notes after them.", "values": {"static_permittivity": 14.7, "electronic_permittivity": 6.99, "ionic_permittivity": 7.74, "refractive_index": 2.64, "principal_refractive_indices": [2.464, 2.671, 2.789], "birefringence": 0.325, "reflectance_below_the_gap": 0.204, "electronic_polarisability_Å3_per_formula_unit": 30.5, "static_permittivity_tensor": [[16.1, 0, 0], [0, 12.1, 0], [0, 0, 16.1]], "electronic_permittivity_tensor": [[7.13, 0, 0], [0, 6.07, 0], [0, 0, 7.78]], "born_charges_e": [{"site": "Rb", "mean": 1.25, "tensor": [[1.08, 0, 0], [0, 1.53, 0], [0, 0, 1.14]]}, {"site": "Gd", "mean": 4.0, "tensor": [[4.24, 0, 0], [0, 3.47, -0.03], [0, 0.34, 4.29]]}, {"site": "Cu", "mean": 0.35, "tensor": [[0.52, 0, 0], [0, 0.36, 0], [0, 0, 0.17]]}, {"site": "S1", "mean": -2.79, "tensor": [[-3.52, 0, 0], [0, -3.15, 0.95], [0, 0.84, -1.69]]}, {"site": "S2", "mean": -2.16, "tensor": [[-1.61, 0, 0], [0, -1.36, 0], [0, 0, -3.52]]}, {"site": "S3", "mean": -2.32, "tensor": [[-2.47, 0, 0], [0, -2.15, 0.36], [0, 0.56, -2.34]]}], "infrared_active_frequencies_cm-1": [40, 76, 81, 87, 91, 98, 116, 123, 127, 135, 178, 210, 213, 216, 236, 247, 248, 249, 265, 321, 322], "permittivity_that_each_adds": [0.23, 0.14, 0.29, 0.09, 0.02, 0.03, 0.19, 0.19, 0.49, 0.25, 2.56, 0.47, 1.39, 0.25, 1.03, 0.01, 0.04, 0.06, 0.0, 0.0, 0.01], "other_optical_frequencies_cm-1": [48, 58, 70, 72, 76, 80, 88, 91, 106, 118, 122, 130, 135, 178, 218, 218, 223, 235, 236, 249, 252, 295, 306, 308], "highest_polar_longitudinal_frequency_cm-1": 325}, "structure": {"cell": {"a": 4.009, "b": 13.836, "c": 13.821}, "sites": [["Rb", "4c", 0, 0.1062, 0.25], ["Gd", "8f", 0, 0.3656, 0.0613], ["Cu", "4c", 0, 0.8339, 0.25], ["S", "4a", 0, 0, 0], ["S", "4c", 0, 0.423, 0.25], ["S", "8f", 0, 0.2601, 0.6103]], "relaxed_in": "r²SCAN", "starting_structure": "a measured one from the Crystallography Open Database"}, "ground_state": {"method": "r²SCAN", "program": "dft", "energy_above_hull_meV_per_atom": 0, "magnetic_order": "antiferromagnetic"}, "notes_on_the_results": {"notes": ["Perturbation theory here doesn't take r²SCAN with spin, so the electronic permittivity is PBEsol's, on the same structure. HSE06 gave no electronic permittivity. The response to a field didn't converge with the k-points of our usual mesh, and no finer one was run. So PBEsol stood in for HSE06. In our tests PBEsol+U's value was 8 to 34% above HSE06's in seven magnets, and 81% in one with a narrow gap, so it doesn't compare well with another crystal's in HSE06.", "Of the 7.74 that the ions add to the mean permittivity, 2.56 comes from the vibration at 178 cm⁻¹ (kinetic energy 84% S and 14% Gd), 1.39 from that at 213 cm⁻¹ (78% S, 11% Gd and 10% Cu) and 1.03 from that at 236 cm⁻¹ (83% S). The lowest vibration that adds 0.1 or more is at 40 cm⁻¹ (65% Gd, 21% S and 12% Rb), and adds 0.23. The polar vibrations' mean frequency, weighted by what each adds and taken over inverse squares, is 131 cm⁻¹.", "The lowest optical vibration's kinetic energy is 65% Gd, 21% S and 12% Rb, and the highest one's 94% S.", "With so narrow a gap the electronic permittivity can be far off.", "The structure's symmetry forbids piezoelectricity.", "For comparison, the crystal was relaxed again and calculated wholly in PBEsol. Its volume there is 3.9% smaller. Its gap on the k-mesh is then 0.99 eV. That gives a mean electronic permittivity of 7.14 and a static one of 14.7, with the lowest vibration at 40 cm⁻¹. That relaxation, and any run in PBEsol with phonons or Berry phases, count in this record's times, but not in its values.", "A separate calculation in HSE06, on the structure that is given, and free to go on to a finer k-mesh, gave a mean electronic permittivity of 5.42."]}, "run_times": {"this_property": ["r²SCAN finite-difference Γ-point phonons with their ground state (16 atoms, 80 k-points, spin-polarised): 12 min on 16 vCPUs (AMD EPYC).", "r²SCAN single point with Berry-phase polarisation, 20 runs (16 atoms, 243 k-points, spin-polarised): 44 s to 1.7 min each on 16 vCPUs (AMD EPYC), summing to 24 min.", "HSE06 single point (16 atoms, 24 k-points, spin-polarised): 80 s on 16 vCPUs (AMD EPYC).", "HSE06 DFPT permittivity and Born charges with their ground state (16 atoms, 24 k-points, spin-polarised): 44 min on 32 vCPUs (AMD EPYC).", "PBEsol single point, 3 runs (16 atoms, spin-polarised): from 26 s (24 k-points) to 48 s (96 k-points) on 4 vCPUs (AMD EPYC), summing to 2.0 min.", "PBEsol single point with band energies, 4 runs (16 atoms, 96 k-points, spin-polarised): from 21 s (bands at 9 k-points) to 29 s (bands at 84 k-points) on 16 vCPUs (AMD EPYC), summing to 1.8 min.", "PBEsol single point with band energies (16 atoms, 96 k-points, bands at 8 k-points, spin-polarised): 59 s on 4 vCPUs (AMD EPYC).", "PBEsol DFPT permittivity and Born charges with their ground state (16 atoms, 80 k-points, further k-points of its own for the field's response, spin-polarised): 2.3 min on 16 vCPUs (AMD EPYC).", "PBEsol relaxation (16 atoms, 24 k-points, spin-polarised, 6 steps): 45 s on 4 vCPUs (AMD EPYC).", "PBEsol relaxation (16 atoms, 80 k-points, spin-polarised, 2 steps): 14 s on 16 vCPUs (AMD EPYC).", "PBEsol DFPT Γ-point phonons, permittivity and Born charges with their ground state (16 atoms, 80 k-points, further k-points of its own for the field's response, spin-polarised): 3.9 min on 16 vCPUs (AMD EPYC).", "Together these used 36 vCPU-hours."]}}